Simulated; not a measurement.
{"formula": "Ca2AuSi2", "space_group": "C2/m", "property": "orbital make-up of the electronic states", "method": {"name": "r²SCAN, with Löwdin's projections of the states", "program": "our DFT code", "known_error": "In our tests on 61 crystals, our DFT code and VASP agreed within 0.05 eV on a centre and 1 point on a share nine times in ten, but another choice of orbitals often changes a share by 10 to 60% of itself, and typically moves a centre by 0.1 eV, or by 0.3 for an early metal's d and 0.7 for a metal's p."}, "notes": ["Our DFT code projects the states on free atoms' orbitals, made orthogonal by Löwdin's method, and our own script averages over energy, so counts and shares are approximate.", "A shell's centre is the mean energy of the middle 80% of its filled states, over all its element's atoms, and its marks are the means around their 10% and 90% points. Its count includes its share of the bonds, so a formally empty shell has one too.", "Energies are from the Fermi level, and states are counted down to −12 eV, or −17 for Si 3p. A shell may have gaps between its marks, so its centre is a mean and needn't be a level. Weight in a distant band can pull a mark far out, and the centre too.", "Densities of states are of both spins, and are converged to about 5%, except beside narrow peaks and in dips. Those at the Fermi level are averaged over about 0.1 eV, so beside a steep edge they take in its tail.", "The rest of the states lies in shells that aren't named, such as most elements' outer s, or in no orbital, as between the atoms. Most metals' empty p shells aren't projected on, so their neighbours' counts and shares take in part of that weight.", "The empty d shell of Ca is projected on for the shares, and not for the counts.", "The d shell of Ca is wide enough to take in part of the neighbours' states, so its weight at the Fermi level can be too high.", "These states are calculated without spin–orbit coupling, which would split Au 5d."], "structure": {"cell": {"a": 10.812, "b": 4.36, "c": 11.019, "beta": 120.83}, "sites": [["Ca", "4i", 0.047, 0, 0.34], ["Ca", "4i", 0.1953, 0, 0.1003], ["Au", "4i", 0.2497, 0, 0.676], ["Si", "4i", 0.3763, 0, 0.4254], ["Si", "4i", 0.4943, 0, 0.1068]], "relaxed_in": "r²SCAN", "starting_structure": "a calculated one from the Alexandria database"}, "values": {"filled_shells": {"Au 5d": {"electrons_per_atom": 9.7, "centre_eV": -5.25, "lower_mark_eV": -6.3, "upper_mark_eV": -4.0}, "Si 3p": {"electrons_per_atom": 3.6, "centre_eV": -2.51, "lower_mark_eV": -6.2, "upper_mark_eV": -0.6}}, "states_at_the_fermi_level_per_eV_per_atom": 0.32, "mean_states_per_eV_per_atom_in_ranges_from_the_fermi_level": {"−1.5 to 0 eV": 0.46, "−0.3 to 0 eV": 0.33, "0 to 0.3 eV": 0.26, "0 to 1.5 eV": 0.37}, "shares_at_the_fermi_level_percent": {"Si 3p": 48, "Ca 3d": 32, "Au 5d": 5, "the rest": 14}, "states_at_the_fermi_level_per_eV_per_atom_of_its_element": {"Ca 3d": 0.26, "Au 5d": 0.086, "Si 3p": 0.39}}, "ground_state": {"method": "r²SCAN", "program": "our DFT code", "energy_above_hull_meV_per_atom": 18, "magnetic_order": "none"}, "notes_on_the_results": {"notes": ["Within 1.5 eV of the Fermi level the density of states, per eV and atom and averaged over about 0.1 eV, is highest (0.72) at +0.95 eV. Within 1.5 eV of the Fermi level it is lowest (0.17) at +0.60 eV."]}, "run_times": {"this_property": ["Our DFT code, r²SCAN single point with density of states, 2 runs (10 atoms, 9×9×9 k-mesh, 17×17×17 k-mesh for the density of states): 56 to 80 s each on 16 vCPUs (AMD EPYC).", "Of these, the runs added for the analysis of the shells used 15 vCPU-minutes.", "Of these, the runs added for the analysis of the Fermi level used 21 vCPU-minutes."]}}